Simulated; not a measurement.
{"formula": "NiMn2O6", "space_group": "P-31m", "property": "magnetocrystalline anisotropy and orbital moments", "method": {"name": "r²SCAN with spin–orbit coupling, by second variation with a local stand-in for r²SCAN's exchange–correlation kernel in the spins' response", "program": "dft", "known_error": "On 20 ferromagnetic metals in our tests, given their measured structures and orders, it had the measured easy direction for 15 and the anisotropy constant within a factor of two for 10, but another order can reverse its sign."}, "notes": ["The finest k-mesh has 4,608 points, with 59 empty bands and a smearing of 0.1 eV.", "In the calculated order, spins are parallel out to 2.81 Å, and opposed in all of the Mn–Ni pairs at 3.49 Å and in none of the Mn–Mn pairs at 4.14 Å. The real crystal's pattern can be another.", "The remaining notes are on the crystal's structure and ground state.", "r²SCAN+U can choose the wrong magnetic order, or give one to a crystal that really has none."], "caution": "The crystal's structure or ground state is in some doubt; see the notes after the results.", "values": {"anisotropy_constant_MJ_per_m3": null}, "structure": {"cell": {"a": 4.875, "c": 4.136}, "sites": [["Ni", "1a", 0, 0, 0], ["Mn", "2d", "1/3", "2/3", 0.5], ["O", "6k", 0.3525, 0, 0.257]], "relaxed_in": "r²SCAN+U (U = 2.4 eV on Ni and 1.7 eV on Mn)", "starting_structure": "a calculated one from the Open Quantum Materials Database"}, "ground_state": {"method": "r²SCAN+U", "program": "dft", "energy_above_hull_meV_per_atom": 139, "magnetic_order": "ferrimagnetic"}, "notes_on_the_results": {"notes": ["None of the figures below is given as a value, since it is an oxide or a halide that comes out as a metal, which is often false and then spoils the anisotropy.", "Spin–orbit coupling is added to the collinear state by second variation. In r²SCAN the spin moments within atomic spheres are Ni −1.76, Mn 2.33, O −0.25 μB. This calculation leaves out the U, so its moments and gap differ from the ground state's. The net spin moment gives μ₀M = 0.27 T. The magnetic atoms are taken to be those of Ni and Mn.", "The spins come out lying in the plane at right angles to c. Along c they cost 0.081 meV per magnetic atom more, so K = −0.46 MJ/m³, to within about 0.04 from the k-points and their smearing.", "Orbital moments within atomic spheres, in second variation, with the spins along c and then along [1 −1 0], and positive where parallel to the atom's spin: Ni 0.082 and 0.090; Mn −0.013 and −0.017 μB.", "The remaining notes are on the crystal's structure and ground state.", "Another structure of this formula, one from the Materials Project in space group Cmce, lies 8 meV per atom below the crystal.", "The Ni and Mn ions lie on a symmetry axis and, by a rough count from the net moment, may have their d level partly filled, and no run started from a Jahn–Teller distortion that alternates from ion to ion. So r²SCAN+U could have missed a gap that needs such a distortion, or an order of the orbitals or charges.", "The crystal comes out as a metal with its U, which suits insulators: a U favours moments, and an order of charges or orbitals that would open a gap can be missed."]}, "run_times": {"this_property": ["r²SCAN single point with force-theorem magnetic anisotropy, 2 runs (9 atoms, 576 k-points, spin-polarised): 21 s and 60 s (4,608-point k-mesh for the non-self-consistent bands) on 16 vCPUs (AMD EPYC).", "pymatgen, Ewald sums of magnetic dipoles: 1 s on 4 vCPUs (AMD EPYC).", "Together these used 22 vCPU-minutes."]}}